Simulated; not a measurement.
{"formula": "MgHg2S3", "space_group": "Cmc2_1", "property": "spontaneous polarisation and its reversal", "method": {"name": "r²SCAN+rVV10, by the Berry phase along a path from a relaxed non-polar structure, at 0 K", "program": "The DFT code, with our own scripts for that structure, the path, the branch and the barrier", "known_error": "In our tests on 22 ferroelectric phases, the polarisation at 0 K was typically 28% from the one measured at finite temperature and usually too high, by half or more in all five with barriers under 5 meV per atom. At worst it was 6.6 times the measured one in SrBi₂Ta₂O₉ and 3.5 times in Sn₂P₂S₆, or 1.9 and 2.3 times other published values, which we took up only after seeing those misses. No measurement tests the barrier or the field."}, "notes": ["The polarisation is the change from the reference, a non-polar structure halfway to the reversed crystal, on the one branch that the Berry phase follows over 7 points of a path from there to the crystal, which are interpolated and not relaxed. It is the charge that this route carries, and one that moves other atoms, or turns whole molecules, can give another size or the opposite sign.", "The reference was relaxed with its symmetry held, and is given with its own axes, origin and order of sites.", "The shifts of the crystal's sites run from the reference to the crystal, and are measured from the mean of the S atoms.", "The reference is the top of the path. Another route could be easier.", "The ideal field comes from the path's steepest slope of the energy against the polarisation, with the whole crystal turning over at once. Real crystals switch at far lower fields, by moving the walls between domains, if they don't break down first.", "Of six far references that were found, DFT was given only the two that a learned potential, PET-OMat, chose after relaxing each itself. No value here is the potential's.", "Spin–orbit coupling, which the path leaves out, may narrow the gap along it, and if it closes the gap the polarisation doesn't hold.", "The tests that give the known error had no compound of Hg.", "Beside a near reference, a far one is taken for the top of the polar well only where a firm path with a low barrier leads to it.", "The remaining notes are on the crystal's structure and ground state.", "Without spin–orbit coupling, a narrow gap in r²SCAN+rVV10 of a compound of Sb, Te, Hg or Tl can be too wide as well as too narrow."], "caution": "Some of these results are doubtful; see the notes after them.", "values": {"spontaneous_polarisation_μC_per_cm2": 54.5, "switching_barrier_upper_bound_meV_per_atom": 93.9, "polar_well_depth_upper_bound_meV_per_atom": 93.9, "ideal_switching_field_upper_bound_MV_per_cm": 20.4, "its_components_along_the_axes_μC_per_cm2": {"c": 54.5}, "quanta_between_branches_μC_per_cm2": {"c": 36.6}, "shifts_along_the_polarisation_Å": {"Mg": 0.85, "Hg": 0.84, "S1": -0.08, "S2": 0.04}, "reference_band_gap_eV": 0.68, "reference_energy_above_the_crystal_meV_per_atom": 93.9, "reference_structure": {"space_group": "Cmcm", "cell": {"a": 12.922, "b": 7.48, "c": 5.897}, "sites": [["Mg", "4c", 0, 0.1663, 0.25], ["Hg", "8g", 0.1674, 0.6666, 0.25], ["S", "4c", 0, 0.842, 0.25], ["S", "8g", 0.1624, 0.3302, 0.25]]}}, "structure": {"cell": {"a": 12.297, "b": 7.113, "c": 6.719}, "sites": [["Mg", "4a", 0, 0.1656, 0], ["Hg", "8b", 0.1652, 0.3282, 0.4989], ["S", "4a", 0, 0.1514, 0.3625], ["S", "8b", 0.1608, 0.3306, 0.8799]], "relaxed_in": "r²SCAN+rVV10", "starting_structure": "a calculated one from the Alexandria database"}, "ground_state": {"method": "r²SCAN+rVV10", "program": "dft", "energy_above_hull_meV_per_atom": 53, "magnetic_order": "none"}, "notes_on_the_results": {"notes": ["The path has a gap at every point that was calculated.", "The search went on to far references, which take a large shear, or a shift of over 1.2 Å for some atom or 0.56 Å as a root mean square. Their paths' values are printed only for comparison, since a real crystal may well not switch by so long a route.", "A far one, in space group C2/c, lies 226 meV per atom above the crystal. Its unrelaxed path's barrier is 226 meV per atom, and it carries 18.8 μC/cm².", "A far one, in space group C2/c, lies 86.5 meV per atom above the crystal. It gives no polarisation, since it has no gap, or one under 0.15 eV, in r²SCAN+rVV10 (whose gaps are usually too narrow)."]}, "run_times": {"this_property": ["r²SCAN+rVV10 relaxation (12 atoms, 36 k-points, 9 steps): 25 s on 4 vCPUs (AMD EPYC).", "r²SCAN+rVV10 relaxation, 8 runs (12 atoms): from 9 s (72 k-points, 4 steps) to 29 s (448 k-points, 4 steps) on 16 vCPUs (AMD EPYC), summing to 2.0 min.", "r²SCAN+rVV10 single point with band energies, 4 runs (12 atoms): from 9 s (96 k-points, bands at 29 k-points) to 17 s (96 k-points, bands at 115 k-points) on 16 vCPUs (AMD EPYC), summing to 45 s.", "r²SCAN+rVV10 single point with band energies, 2 runs (12 atoms, 48 k-points): 14 s (bands at 22 k-points) and 15 s (bands at 23 k-points) on 4 vCPUs (AMD EPYC).", "r²SCAN+rVV10 single point with Berry-phase polarisation, 7 runs (12 atoms, 150 k-points): 65 to 86 s each on 4 vCPUs (AMD EPYC), summing to 9.3 min.", "r²SCAN+rVV10 single point with Berry-phase polarisation, 10 runs (12 atoms, 6×6×6 k-mesh): 38 to 67 s each on 16 vCPUs (AMD EPYC), summing to 8.7 min.", "The learned potential PET-OMat, screening of polarisation-switching paths (12 atoms, 6 paths): 23 s on 4 vCPUs (AMD EPYC).", "Together these used 3.8 vCPU-hours."]}}